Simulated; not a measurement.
{"reaction": "VO(OiPr)3 → V(OiPr)3 + O", "what": "Loss of O from triisopropoxooxovanadium as an atom, in the gas", "ligands": {"OiPr": "isopropoxo"}, "about": "Each species is calculated as one uncharged molecule in vacuum, in its lowest form found, whatever its form in a real solid, liquid or vapour. Molecules are chosen to fill series, and some have never been made.", "method": {"program": "The DFT code, in Gaussian basis sets, with all electrons and scalar relativity (X2C).", "structures": "Shapes, conformers and spins were searched with the learned potential OrbMol-v2. The lowest few of each spin were then relaxed in PBE0-D3(BJ), which also gave the harmonic vibrations. That used x2c-TZVPPall on C and H, and the energies' basis on other atoms.", "energies": "Single points on those structures, each with a search for lower electronic states, in x2c-TZVPPall (quadruple zeta from K on) with added diffuse functions, and with no counterpoise correction. Open shells are unrestricted, and so is a singlet where that lowers it. Each species has the spin that is lowest in ωB97M-V, which is the main method. ωB97M(2) is a double hybrid. Its second-order term can fail badly for a partly filled d shell, above all in the first row.", "thermal_terms": "An ideal gas at 1 bar, of rigid rotors with PBE0-D3(BJ)'s unscaled harmonic vibrations. The entropy of modes under about 100 cm⁻¹ is damped by Grimme's formula. Only one conformer counts, so entropies and free energies of floppy molecules are rough. All the methods share these terms, and the spin–orbit shift.", "charges_and_bond_orders": "Intrinsic charges and spin populations come from the DFT code's own form of intrinsic atomic orbitals, and bond orders are Wiberg–Mayer indices in similar orbitals.", "spin_orbit_coupling": "Only degenerate radicals' first-order lowering is counted, from their PBE0 orbitals, or for a free atom from the DFT code's built-in PBE atom."}, "check_against_measurements": "This reaction counts as unchecked, as the check had too few cases like it. On 30 measured transition metals' bond enthalpies (nearly all to F, Cl or methyl, and none of them to Zr or Hf), ωB97M-V is off by a mean of 18 kJ/mol (4.8%), and passes the marks that were set beforehand.", "check_of_the_search": "Of 139 random reactions that were searched again, with 2.5 times the effort and other random starts, 0 of 263 species and 2 of 32 saddles came out over 4 kJ/mol lower. The largest fall in a barrier was 41 kJ/mol (13%). The reaction enthalpies moved by a mean of 0.1 kJ/mol (0.04%). That leaves out 1 whose repeat hadn't ended.", "doubts": ["Some of these results are doubtful; see the notes after them."], "products_less_reactants": {"enthalpy_at_298_K_kJ_per_mol": {"ωB97M-V": 567.6, "PBE0-D3(BJ)": 576.7, "r²SCAN-D4": 664.9, "ωB97M(2)": 670.0}, "agreement": "The 4 values agree on its sign. They span 102 kJ/mol, or 18% of ωB97M-V's.", "its_parts_kJ_per_mol": {"ωB97M-V electronic energy": 577.1, "spin–orbit shift": -0.9, "PBE0-D3(BJ) zero-point energy": -15.2, "heating to 298 K": 6.6}, "PBE0-D3(BJ)_entropy_at_298_K_J_per_mol_K": 196, "ωB97M-V_Gibbs_energy_at_1_bar_kJ_per_mol": {"298 K": 509, "500 K": 471, "700 K": 433}, "D3(BJ)_dispersion's_part_of_PBE0's_value_kJ_per_mol": 9.8}, "the_broken_bond_in_PBE0-D3(BJ)": {"ligand": "O", "distances_Å": {"V–O": 1.569}, "bond_order": 1.98, "relaxed_force_constant_N_per_m": 841, "ligand's_intrinsic_charge_e": -0.55, "ligand's_Bader_charge_e": -0.82, "electronic_energy_to_part_the_unrelaxed_fragments_kJ_per_mol": 678, "their_relaxation_afterwards_kJ_per_mol": {"the rest": -92, "the ligand": 0}}, "ceilings_on_the_rate": {"method": "A rough ceiling, as no path was searched: the equilibrium constant, times the rate at which the two products would rejoin if every collision of hard spheres 5 Å across did so, and at most kT/h. A barrier to rejoining, a change of spin or the need to line up makes the real rate lower, perhaps by powers of ten. It's the forward rate alone, in the high-pressure limit, so a small molecule at a reactor's pressure can be far slower, and a surface far faster. The rates aren't checked against measurements, and an error of 10 kJ/mol changes one 8-fold at 300 °C. The methods share their entropies, whose error can be tenfold too, and isn't in the spread.", "200 °C": {"log10_of_the_rate_per_s": {"ωB97M-V": -42.6, "PBE0-D3(BJ)": -43.6, "r²SCAN-D4": -53.3, "ωB97M(2)": -53.9}, "spread_across_methods_in_powers_of_ten": 11.3, "in_ωB97M-V": {"set_by": "the products' parting", "ΔH_kJ_per_mol": 569, "log10_of_the_prefactor_of_exp(−ΔH/RT)_per_s": 20.2}}, "300 °C": {"log10_of_the_rate_per_s": {"ωB97M-V": -31.7, "PBE0-D3(BJ)": -32.5, "r²SCAN-D4": -40.6, "ωB97M(2)": -41.0}, "spread_across_methods_in_powers_of_ten": 9.3, "in_ωB97M-V": {"set_by": "the products' parting", "ΔH_kJ_per_mol": 569, "log10_of_the_prefactor_of_exp(−ΔH/RT)_per_s": 20.2}}, "400 °C": {"log10_of_the_rate_per_s": {"ωB97M-V": -24.1, "PBE0-D3(BJ)": -24.8, "r²SCAN-D4": -31.6, "ωB97M(2)": -32.0}, "spread_across_methods_in_powers_of_ten": 7.9, "in_ωB97M-V": {"set_by": "the products' parting", "ΔH_kJ_per_mol": 569, "log10_of_the_prefactor_of_exp(−ΔH/RT)_per_s": 20.1}}}, "species": [{"species": "VO(OiPr)3", "name": "triisopropoxooxovanadium", "formula": "C9H21O4V", "spin": "singlet", "starts_relaxed": {"by the learned potential": 64, "by DFT, until clearly higher": 2}, "in_PBE0-D3(BJ)": {"bonds_to_the_centre": [{"ligand": "O", "count": 1, "distances_Å": {"V–O": 1.569}, "bond_order": 1.98, "relaxed_force_constant_N_per_m": 841, "ligand's_intrinsic_charge_e": -0.55}, {"ligand": "OiPr", "count": 3, "distances_Å": {"V–O": 1.753}, "bond_order": 0.95, "relaxed_force_constant_N_per_m": 401, "ligand's_intrinsic_charge_e": -0.31}], "angles_degrees": {"O–V–O": [109, 110]}, "centre's_charge_e": {"intrinsic": 1.49, "Bader": 2.28}, "dipole_moment_D": 0.71, "highest_filled_level_eV": -7.71, "orbital_gap_eV": 6.17, "zero_point_energy_kJ_per_mol": 786.3, "entropy_at_298_K_J_per_mol_K": 569, "strongest_harmonic_infrared_bands_[cm⁻¹,km/mol]": [[659, 259], [868, 134], [1014, 583], [1155, 688], [3135, 249]], "atoms_Å": "V 0.000 0.000 0.000; O -0.660 0.439 -1.354; C 1.463 -2.084 -2.370; C 2.257 -1.144 -1.485; C 2.686 0.115 -2.212; O 1.518 -0.816 -0.323; H 0.571 -1.581 -2.749; H 1.156 -2.968 -1.811; H 2.067 -2.404 -3.221; H 3.148 -1.666 -1.118; H 1.812 0.649 -2.590; H 3.237 0.775 -1.541; H 3.330 -0.135 -3.057; C -3.397 -0.552 0.503; C -2.353 -1.646 0.599; C -2.311 -2.519 -0.639; O -1.076 -1.090 0.853; H -4.393 -0.986 0.393; H -3.200 0.083 -0.363; H -3.387 0.067 1.401; H -2.571 -2.273 1.472; H -3.272 -3.017 -0.787; H -1.538 -3.282 -0.543; H -2.098 -1.913 -1.521; C -1.407 3.092 0.751; C 0.077 2.804 0.858; C 0.862 3.354 -0.315; O 0.301 1.413 0.995; H -1.942 2.666 1.601; H -1.585 4.168 0.733; H -1.809 2.660 -0.168; H 0.461 3.247 1.785; H 1.921 3.115 -0.213; H 0.494 2.925 -1.249; H 0.756 4.439 -0.368"}}, {"species": "V(OiPr)3", "name": "triisopropoxovanadium", "formula": "C9H21O3V", "spin": "triplet", "⟨S²⟩_in_ωB97M-V": 2.01, "spins_tried": ["singlet", "triplet"], "electronic_energies_of_other_low_spins_over_this_one_kJ_per_mol": {"broken-symmetry singlet (a mixture of spins, with ⟨S²⟩ = 0.71 in ωB97M-V)": {"ωB97M-V": 24.1, "PBE0-D3(BJ)": 31.0, "r²SCAN-D4": 23.6, "ωB97M(2)": 21.1}}, "starts_relaxed": {"by the learned potential": 106, "by DFT, until clearly higher": 4}, "in_PBE0-D3(BJ)": {"bonds_to_the_centre": [{"ligand": "OiPr", "count": 2, "distances_Å": {"V–O": 1.767}, "bond_order": 0.92, "relaxed_force_constant_N_per_m": 268, "ligand's_intrinsic_charge_e": -0.42}, {"ligand": "OiPr", "count": 1, "distances_Å": {"V–O": 1.805}, "bond_order": 0.85, "relaxed_force_constant_N_per_m": 347, "ligand's_intrinsic_charge_e": -0.46}], "angles_degrees": {"O–V–O": [114, 131]}, "centre's_charge_e": {"intrinsic": 1.29, "Bader": 1.82}, "centre's_intrinsic_spin_population": 2.07, "dipole_moment_D": 2.26, "highest_filled_level_eV": -5.66, "orbital_gap_eV": 4.46, "zero_point_energy_kJ_per_mol": 771.1, "entropy_at_298_K_J_per_mol_K": 603, "strongest_harmonic_infrared_bands_[cm⁻¹,km/mol]": [[618, 158], [1048, 298], [1173, 527], [1193, 247], [3128, 151]], "atoms_Å": "V 0.000 0.000 0.000; C -0.654 1.148 -3.336; C 0.745 1.190 -2.750; C 1.300 2.601 -2.697; O 0.753 0.638 -1.465; H -0.663 1.544 -4.353; H -1.030 0.124 -3.362; H -1.334 1.749 -2.727; H 1.407 0.575 -3.375; H 2.294 2.602 -2.250; H 0.651 3.238 -2.092; H 1.367 3.029 -3.699; C -3.362 -1.791 0.999; C -2.281 -2.113 -0.015; C -2.767 -1.950 -1.443; O -1.170 -1.298 0.218; H -3.706 -0.762 0.867; H -4.218 -2.459 0.879; H -2.977 -1.898 2.013; H -1.959 -3.153 0.132; H -3.089 -0.920 -1.615; H -3.611 -2.612 -1.645; H -1.968 -2.185 -2.148; C -1.561 2.613 0.901; C -0.610 2.072 1.957; C -1.360 1.561 3.174; O 0.212 1.053 1.450; H -2.262 1.834 0.581; H -2.147 3.447 1.294; H -1.009 2.965 0.027; H 0.051 2.891 2.272; H -2.036 0.753 2.884; H -1.947 2.356 3.638; H -0.658 1.170 3.912"}}, {"species": "O", "name": "oxygen atom", "formula": "O", "smiles": "[O]", "spin": "triplet", "⟨S²⟩_in_ωB97M-V": 2.004}], "notes_on_the_results": {"doubts": ["Without the double hybrid the functionals' values of the reaction energy still span 97 kJ/mol, and no CCSD(T) decides between them."]}, "run_times": ["search over shapes, conformers and spins, with the learned potential OrbMol-v2, 2 runs (34 to 35 atoms): 476 to 1,098 s each on 4 vCPUs (AMD EPYC).", "PBE0-D3(BJ) relaxations and vibrations, in the DFT code, 2 runs (34 to 35 atoms): 840 to 2,857 s each on 16 vCPUs (AMD EPYC).", "single points in four functionals, with PBE0's charges and bond orders, in the DFT code, 3 runs (34 to 35 atoms): 230 to 653 s each on 16 vCPUs (AMD EPYC).", "PBE0-D3(BJ) relaxations and vibrations, in the DFT code (1 atoms): 5 s on 4 vCPUs (Intel Xeon).", "single points in four functionals, with PBE0's charges and bond orders, in the DFT code (1 atoms): 4 s on 4 vCPUs (AMD EPYC).", "PBE0-D3(BJ) single points of the two unrelaxed fragments, in the DFT code (34 atoms): 139 s on 8 vCPUs (AMD EPYC)."]}